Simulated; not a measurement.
{"formula": "SrCa2Se3", "space_group": "P-3m1", "property": "point defect", "of": {"defect": "interstitial Sr"}, "method": {"name": "r²SCAN+rVV10 supercell at one k-point, searched from several starting structures in PBEsol, corrected for its size, and set against HSE06's band edges", "program": "VASP 6.6.1, with our DFT code for the band edges and the permittivity, and pydefect 0.10.1 for the correction"}, "notes": ["Charges from +2 to 0 were calculated, in a supercell of 54 atoms whose images lie 12.8 Å apart. There, at one mean-value k-point, away from Γ, VASP relaxed ten defect structures with PBEsol, and then, with r²SCAN+rVV10, the best at each charge that the defect held. A relaxation stops, often at its first step in the second functional, once it is predicted to gain under 4 meV more in the first or 8 meV in the second, and that gain is counted. One that runs out of steps may have up to 50 meV left. The size correction (after Kumagai and Oba) uses a static permittivity of 10.6 to 10.7 by axis.", "Only its likeliest places were calculated, so a lower one may have been missed. Only the nearest neighbours are listed, so longer bonds may be left out. HSE06 often makes so wide a gap too narrow, by a few tenths of an eV or, in the widest, by over 2 eV, so levels may lie further from one edge or both than is given, and one just inside the true gap may be missed. The edges' error also passes into the formation energies of charged states, and of those with a shallow or localised carrier.", "The remaining notes are on the crystal's structure and ground state.", "The gap in r²SCAN+rVV10 is typically 20 to 30% too narrow, by our tests."], "structure": {"cell": {"a": 4.255, "c": 10.437}, "sites": [["Sr", "1a", 0, 0, 0], ["Ca", "2d", "1/3", "2/3", 0.3388], ["Se", "1b", 0, 0, 0.5], ["Se", "2d", "1/3", "2/3", 0.8217]], "relaxed_in": "r²SCAN+rVV10", "starting_structure": "a calculated one from the Open Quantum Materials Database"}, "values": {"host_band_gap_eV": 2.97, "stable_charges": [2, 1, 0], "further_charges_may_be_stable": true, "transition_levels": [{"charges": "+2/+1", "above_valence_band_eV": 2.78, "below_conduction_band_eV": 0.19, "kind": "shallow donor"}, {"charges": "+1/0", "above_valence_band_eV": 2.92, "below_conduction_band_eV": 0.05, "kind": "shallow donor"}], "formation_energy_with_fermi_level_at_valence_band_top_eV": {"+2": -1.1, "+1": 1.68, "0": 4.6}, "formation_energy_with_fermi_level_in_mid_gap_eV": 1.87, "growth_for_these_energies": {"favours_the_defect": "most", "chemical_potentials_from_elements_at_0_K_eV": {"Sr": -0.1}, "in_equilibrium_with": ["the phases into which the crystal would decompose, in its place", "elemental Ca", "solid CaSe from the Materials Project", "solid SrSe from the Materials Project"]}, "opposite_growth": {"chemical_potentials_from_elements_at_0_K_eV": {"Sr": -4.78}, "in_equilibrium_with": ["the phases into which the crystal would decompose, in its place", "elemental Se", "solid SrSe from the Materials Project"], "adds_to_formation_energy_eV": 4.67}}, "ground_state": {"method": "r²SCAN+rVV10", "program": "our DFT code", "energy_above_hull_meV_per_atom": 9, "magnetic_order": "none"}, "notes_on_the_results": {"notes": ["Aligned by the mean electrostatic potential, HSE06's valence-band top lies 0.30 eV below r²SCAN+rVV10's, and its conduction-band bottom 0.20 eV above r²SCAN+rVV10's, whose gap is 2.46 eV with the supercell's settings. Unless it is said below, a deep level stays put while those edges move, so its depth changes by that edge's shift.", "The level (+2/+1) is shallow: no deeper state of its electron was found by a search that began in PBEsol, and a hydrogen-like model with a calculated band mass of 0.39 free-electron masses binds it by roughly 0.19 eV. The level (+1/0) is shallow: no deeper state of its electron was found by a search that began in PBEsol, and a hydrogen-like model with a calculated band mass of 0.39 free-electron masses binds it by roughly 0.047 eV.", "At a charge of +2, it has 6 Se at 2.90 to 3.28 Å and 1 Ca at 3.04 Å, and one Ca atom has moved 2.7 Å away from it.", "These energies put the crystal 9 meV per atom above its competing phases of other formulas, which is within the functional's error, so it is taken as level with them, which narrows the chemical potentials' range or fixes them. From its element at 0 K, whatever else that would form, it costs 0.10 eV less.", "No run was made at a negative charge, since the search stops where PBEsol shows no level of the defect's own for more electrons, so such a state isn't ruled out. At a charge of +2, three of the structures began with this Sr exchanged with a nearby Ca. Low-lying results were relaxed at neighbouring charges too. The promising ones were relaxed with r²SCAN+rVV10 too, and were to count only where they lay over 0.05 eV below the best other structure. In VASP's runs with r²SCAN+rVV10, those led to a lower structure than the rest of the search did, by 0.96 eV at +2. At +2 this Sr has taken the place of one Ca, and lies 0.38 Å from that site. So the defect is there really Sr on Ca's site, with an interstitial Ca 3.04 Å away. At +2 that Ca has 4 Se at 2.64 to 2.67 Å, 2 Sr at 3.04 Å and 2 Ca at 3.04 Å. No barrier between the forms was calculated, so a higher one may persist, with other levels. With a shallow or a trapped carrier, the defect keeps the form that it has at the charge which binds that carrier. The distortions that might trap a carrier at +2 were sought only on the Sr and the atoms nearest it, which needn't include the displaced Ca. Once this Sr has the site of one Ca, and that atom lies about 4.6 Å away or more, the two are taken as separate defects, and aren't counted here. Those may together cost less.", "Where this defect's charge is +2, an atom has left its site, or a carrier lies some way off, so the defect has no clear centre. The size correction's point charge is then put at whichever of several places, among the defect's parts, makes the correction largest. One point charge describes so extended a defect only roughly, so that energy and its levels are less sure.", "With the Fermi level less than 0.55 eV above the valence-band top its energy is below zero, so it would form until it had pushed the Fermi level back."], "on_the_method": {"known_error": "This sort of defect wasn't checked systematically, but donors' levels deeper than 0.1 eV were 0.4 eV from measured ones on average, and anion vacancies' 0.6 eV; formation energies were 0.5 eV off for Schottky and Frenkel pairs, nearly all in halides, and a like calculation of neutral oxygen vacancies was 0.8 eV off."}}, "run_times": {"this_property": ["Our DFT code, r²SCAN single point, 2 runs (6 atoms): 6 s (81 k-points) and 8 s (243 k-points) on 4 vCPUs (AMD EPYC).", "Our DFT code, r²SCAN single point with band energies, 2 runs (6 atoms, 81 k-points): 7 s (bands at 11 k-points) and 13 s (bands at 58 k-points) on 4 vCPUs (AMD EPYC).", "Our DFT code, HSE06 single point with band energies (6 atoms, 81 k-points, bands at 1 k-point): 24 s on 16 vCPUs (AMD EPYC).", "Our DFT code, r²SCAN single point with band energies (6 atoms, 144 k-points, bands at 4 k-points): 8 s on 4 vCPUs (Intel Xeon).", "Our DFT code, r²SCAN DFPT Γ-point phonons, permittivity and Born charges with their ground state (6 atoms, 81 k-points, further k-points of its own for the field's response): 14 s on 16 vCPUs (AMD EPYC).", "pydefect, finite-size charge corrections, 10 runs: 1 to 5 s each on 4 vCPUs, summing to 28 s.", "Its runs, timed or not, include those on the perfect crystal, and any on an element, but not those behind its hull of competing phases."]}}